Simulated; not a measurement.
{"material": "amorphous Ge₁₆Te₅₀S₃₄", "nominal_atomic_percent": {"Ge": 16.0, "S": 34.0, "Te": 50.0}, "how_its_cells_were_made": "A learned potential (a NEP) cooled 6 melts of about 100 atoms (starting temperature 1200 K) at 0.7 K/ps, under 0.3 GPa, and another, PET-MAD, annealed them. VASP, in r²SCAN+rVV10 without spin, then relaxed each glass's atoms and volume at 0 K. The melts were cooled under a load, which was chosen to bring six trial glasses near their measured densities. So fast a quench leaves more disorder than a real glass has, and the composition may really crystallise or unmix.", "caution": "Some of these results are doubtful; see the notes after them.", "cells": 6, "density": {"method": "The volume that VASP's r²SCAN+rVV10 gave after the learned potential's quench.", "known_error": "It was about 4% under the measured density in 32 chalcogenide glasses and films.", "g_per_cm3": 4.44}, "thermal_conductivity": {"method": "Calculated by the harmonic theory of Allen and Feldman, in r²SCAN+rVV10 without spin, by our plane-wave PAW DFT code. That relaxed each cell's atoms again at its volume, to 0.003 eV/Å, and found its force constants by perturbation theory, at 300 eV and Γ. They were interpolated to 4×4×4 wavevectors, with the long-ranged forces of the Born charges. Those forces are left out in cells 2, 3 and 6, and the levels there are smeared by 0.05 eV. A mode's diffusivity sums its couplings to the others by the heat flux, and we gave that sum's delta function a Gaussian's standard deviation of 0.38 to 0.41 meV, which is four spacings of the lower half of the modes. The modes have Bose–Einstein statistics, and the structure is frozen at every temperature. Anharmonicity, the long free paths of sound waves, any electrons' heat and a film's interfaces are left out.", "known_error": "It usually reads low, and it failed its check on changes. For about 35 chalcogenide glasses and films at room temperature, it gave a median of about 0.75 of the measured value, and 0.6 to 1.15 for eight in ten. Most bulk selenides read about 0.7, as did Ge₂Sb₂Te₅, the best-measured film, while one laboratory's films and two Te-rich glasses mostly read high. It followed the changes among bulk Ge–Ga–Se glasses, but among like tellurides it did worse than assuming none. Other temperatures are unchecked, and many such glasses soften or crystallise below 600 K.", "numerical_tests": "In tests on about ten chalcogenide cells, another k-point moved the value at 300 K by up to 4%, and the recommended 500 eV by about 1% at most. Leaving out the Born charges' forces lowered it by 2 to 6%. VASP's force constants, with our own sum, gave 7% more in one cell. Twice the atoms moved GeSe₂'s by −1 ± 3%.", "at_300_k_w_per_m_k": 0.132, "its_standard_error_over_the_cells": 0.003, "by_cell_at_300_k_w_per_m_k": {"1": 0.121, "2": 0.144, "3": 0.131, "4": 0.131, "5": 0.13, "6": 0.135}, "thermal_diffusivity_at_300_k_mm2_per_s": 0.11, "by_temperature_w_per_m_k": {"100 K": 0.118, "150 K": 0.126, "200 K": 0.129, "250 K": 0.131, "300 K": 0.132, "400 K": 0.133, "500 K": 0.134, "600 K": 0.134}, "notes_on_the_results": {"cautions": ["Cell 2: Its response to a field was very uneven, or off by over 10% by the program's estimate, so it was run again without the field."]}}, "minimum_thermal_conductivity": {"method": "Cahill and Pohl's formula, for comparison, with the speeds of sound from Voigt's averages of VASP's r²SCAN+rVV10 elastic constants. For those a learned potential proposed how the ions follow a strain.", "known_error": "It reads high. For about 35 chalcogenides, the value at 300 K was a median 1.3 times the measured one, and 1.1 to 2.1 for eight in ten. Such cells' Young's moduli average about 14% under the measured ones, so the speeds are probably a little low.", "longitudinal_and_transverse_speeds_km_per_s": [2.28, 1.27], "at_300_k_w_per_m_k": 0.26, "at_high_temperature_w_per_m_k": 0.27}, "thermodynamics": {"method": "Our harmonic sums over the same r²SCAN+rVV10 modes of our DFT code, at constant volume.", "known_error": "They weren't checked against measurements. They leave out anharmonicity, expansion, the glass transition and the configurational entropy.", "heat_capacity_j_per_g_k": {"100 K": 0.196, "150 K": 0.231, "200 K": 0.251, "250 K": 0.262, "300 K": 0.27, "400 K": 0.278, "500 K": 0.281, "600 K": 0.284}, "vibrational_entropy_at_300_k_j_per_k_and_mole_of_atoms": 41.6, "zero_point_energy_mev_per_atom": 29.1}, "vibrations": {"method": "Our sums over the same harmonic r²SCAN+rVV10 modes and Allen–Feldman diffusivities of our DFT code, with the cells pooled. A participation ratio is 1 where all atoms share a mode's energy equally.", "known_error": "They weren't checked against measurements. In four cells of various glasses, VASP's wavenumbers agreed within about 5 cm⁻¹ (root mean square). So small a cell describes the lowest band poorly, and overstates a localised mode's participation ratio.", "columns": ["per cent of the modes", "their mean diffusivity in mm²/s", "per cent of the conductivity at 300 K", "their mean participation ratio at Γ", "per cent of the infrared intensity at Γ, by the Born charges of cells 1, 4 and 5"], "by_wavenumber_per_cm": {"0 to 50": [19.4, 0.254, 47.9, 0.34, 2.9], "50 to 100": [24.0, 0.137, 31.8, 0.34, 7.0], "100 to 150": [16.8, 0.07, 11.2, 0.24, 10.4], "150 to 200": [15.0, 0.035, 4.8, 0.16, 6.7], "200 to 250": [2.8, 0.013, 0.3, 0.06, 3.5], "250 to 300": [1.3, 0.003, 0.0, 0.02, 4.9], "300 to 350": [6.7, 0.021, 1.1, 0.08, 19.1], "350 to 400": [9.4, 0.031, 2.2, 0.14, 33.1], "400 to 450": [4.3, 0.019, 0.6, 0.1, 12.4], "450 to 500": [0.2, 0.0, 0.0, 0.03, 0.1]}}, "dielectric_response": {"method": "Perturbation theory in r²SCAN+rVV10 by our DFT code, on one shifted k-point, with the ions' part from the harmonic modes at Γ. One soft mode can dominate that part in a cell, so these are medians over cells 1, 4 and 5.", "known_error": "These weren't checked against measurements, and defect levels in a quenched cell's gap can inflate them. In 99 chalcogenide cells the electronic constant was a median 6% above that of a method in VASP, and the static one 9%. In cells 1, 4 and 5, the program warned that the k-points may be too few for this response.", "electronic_dielectric_constant": 9.73, "static_dielectric_constant": 17.9, "mean_born_charges_e": {"Ge": 2.88, "S": -1.62, "Te": 0.17}}, "notes_on_the_results": {"caution": ["Some or all of this glass's cells have partly unmixed, into domains about as wide as a cell. So the values can depend on the cell's size, and needn't be a uniform glass's. "]}, "run_times": ["r²SCAN+rVV10 relaxation, perturbation theory with a field and Allen–Feldman sums in our DFT code, 4 runs (100 atoms): 779 to 1,159 s each on 16 vCPUs (AMD EPYC).", "r²SCAN+rVV10 relaxation, perturbation theory and Allen–Feldman sums in our DFT code, 3 runs (100 atoms): 746 to 786 s each on 16 vCPUs (AMD EPYC)."]}